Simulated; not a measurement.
{"formula": "Ca4ZnO5", "space_group": "I4", "property": "refractive index and optical absorption", "method": {"name": "r²SCAN by independent particles, moved to HSE06's gap, without excitons, local fields, phonons or spin–orbit coupling", "program": "dft", "known_error": "In our tests on 54 crystals with direct gaps over 1.2 eV, it missed the refractive index measured below the gap by 3% on average, while Abbe numbers were about a quarter too high, and absorption near the edge was often only half the measured."}, "notes": ["The remaining notes are on the crystal's structure and ground state.", "The gap in r²SCAN is typically 20 to 30% too narrow, by our tests."], "structure": {"cell": {"a": 7.385, "c": 4.776}, "sites": [["Ca", "8c", 0.1011, 0.2965, 0], ["Zn", "2a", 0, 0, 0.4659], ["O", "2a", 0, 0, 0.0358], ["O", "8c", 0.0942, 0.2891, 0.5036]], "relaxed_in": "r²SCAN", "starting_structure": "a calculated one from the Alexandria database"}, "values": {"refractive_index_at_long_wavelengths": 1.88, "electronic_permittivity": 3.54, "refractive_index_at_589_nm": 1.92, "refractive_index_at_589_nm_by_polarisation": {"across c": 1.92, "along c": 1.91}, "birefringence_at_long_wavelengths": 0.011, "birefringence_at_589_nm": 0.011, "abbe_number": 37, "onset_of_direct_absorption_at_1_per_μm_eV": 4.93, "onset_above_band_gap_eV": 0.05, "onset_of_direct_absorption_at_10_per_μm_eV": 5.58, "direct_absorption_at_589_nm_per_μm": 0, "efficiency_of_an_ideal_solar_cell_0.5_μm_thick_by_direct_absorption_percent": 0.0}, "ground_state": {"method": "r²SCAN", "program": "dft", "energy_above_hull_meV_per_atom": 61, "magnetic_order": "none"}, "notes_on_the_results": {"notes": ["Every transition is moved up by 0.97 eV, which makes the least direct gap 4.92 eV, as in HSE06. The band gap in HSE06 is 4.88 eV, and without phonons nothing is absorbed between the two.", "The transition across r²SCAN's least direct gap, at Γ, is allowed: its Kane energy 2|p|²/m is 6.55 eV, as a mean over polarisations (7.0 across c and 5.7 along c). That is summed over the 3 transitions within about 0.03 eV of the lowest.", "Up to 12 eV, the mean ε₂, smoothed, has peaks of 3.9 at 6.8 eV, 4.0 at 9.3 eV and 4.9 at 11.3 eV.", "The onsets share the error of HSE06's gap. In our tests on crystals other than halides to which it gave 4 to 6 eV, HSE06 missed 14 measured band gaps by 0.4 eV on average, nearly always too narrow, and 28 edges of absorption by as much, either way."]}, "run_times": {"this_property": ["HSE06 single point with band energies (10 atoms, 45 k-points, bands at 3 k-points): 13 s on 16 vCPUs (Intel Xeon).", "r²SCAN single point with independent-particle optics, 2 runs (10 atoms, 160 k-points): 15 s (1 k-point for the optics, 38 empty bands) and 2.6 min (50 empty bands) on 4 vCPUs (Intel Xeon).", "Together these used 15 vCPU-minutes."]}}